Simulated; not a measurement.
{"formula": "BaZnPF", "space_group": "P4/nmm", "property": "point defect", "of": {"defect": "Ni on Zn's site"}, "method": {"name": "HSE06 supercell at one k-point, with the atoms held where r²SCAN left them after a search in PBEsol, and corrected for its size", "program": "VASP 6.6.1, with our DFT code for the band gap and the permittivities, and pydefect 0.10.1 for the correction", "known_error": "Twelve levels of V to Ni in five semiconductors, none an oxide or halide, lay 0.2 eV too near the valence band on average and up to 0.75."}, "notes": ["Charges from +2 to −2 were calculated, in a supercell of 64 atoms whose images lie 11.7 Å apart. There, at one mean-value k-point, away from Γ, VASP relaxed 27 defect structures with PBEsol, and then, with r²SCAN, the best at each charge that the defect held. A relaxation stops, often at its first step in the second functional, once it is predicted to gain under 4 meV more in the first or 8 meV in the second, and that gain is counted. One that runs out of steps may have up to 50 meV left. The size correction (after Kumagai and Oba) uses a static permittivity of 12.8 to 17.4 by axis.", "VASP then ran HSE06 on five of the defect's structures and on the perfect cell, with the atoms held. Those are the states that were stable in r²SCAN or might become so, with any other spin that lay lowest in PBEsol but that neither of the two could hold, and the hybrid hasn't tested any other charge. The valence-band top is the perfect cell's highest level, moved by r²SCAN's step from its k-point to the true top, and the gap of 1.2 eV is HSE06's by our DFT code.", "An electron that might trap itself beside it wasn't sought. Only the nearest neighbours are listed, so longer bonds may be left out."], "caution": "Some of these results are doubtful; see the notes after them.", "values": {"host_band_gap_eV": 1.23, "stable_charges": null, "transition_levels": [{"charges": "+1/0", "above_valence_band_eV": null, "below_conduction_band_eV": null}, {"charges": "0/-1", "above_valence_band_eV": 0.79, "below_conduction_band_eV": 0.44}]}, "structure": {"origin_choice": 2, "cell": {"a": 4.141, "c": 9.497}, "sites": [["Ba", "2c", 0.25, 0.25, 0.3312], ["Zn", "2a", 0.75, 0.25, 0], ["P", "2c", 0.25, 0.25, 0.8531], ["F", "2b", 0.75, 0.25, 0.5]], "relaxed_in": "r²SCAN", "starting_structure": "a measured one from the Crystallography Open Database"}, "ground_state": {"method": "r²SCAN", "program": "our DFT code", "energy_above_hull_meV_per_atom": 0, "magnetic_order": "none"}, "notes_on_the_results": {"notes": ["A carrier is widely spread in the hybrid. In so small a cell its exchange with itself and the size correction then make its level too deep, so that isn't settled.", "As the Fermi level rises through the gap, the defect's charge seems to go from +1 to 0, then −1. (+1/0) isn't settled, and came out 0.06 eV above the valence-band top and 1.17 eV below the conduction-band bottom. (0/−1) lies 0.79 eV above the valence-band top and 0.44 eV below the conduction-band bottom.", "Counting from the valence-band top, the study from r²SCAN's energies, in the same gap, has (+1/0) at 0.36 eV; (0/−1) at 1.00 eV.", "At a charge of 0, with two unpaired electrons and 81% of the atoms' spin on one Ni, it has 4 P at 2.40 to 2.47 Å and 4 Zn at 2.91 Å, where Zn had 4 P at 2.50 Å and 4 Zn at 2.93 Å. At a charge of −1, with one unpaired electron and 95% of the atoms' spin on one Ni, it has 4 P at 2.46 to 2.51 Å and 4 Zn at 2.82 Å, where Zn had 4 P at 2.50 Å and 4 Zn at 2.93 Å. At a charge of +1, with three unpaired electrons and 61% of the atoms' spin on one Ni, it has 4 P at 2.37 Å and 4 Zn at 2.95 Å, where Zn had 4 P at 2.50 Å and 4 Zn at 2.93 Å.", "In HSE06 some of the charge is in a band at a charge of +2, so that state is left out.", "At a charge of +1 a carrier has a wide orbital, which in so small a cell gains up to 0.10 eV too much by exchange with itself, so it may be bound that much less.", "At a charge of +2 at least one starting structure didn't settle, or rearranged the whole cell, and is left out. Where Ni has a partly filled d or f shell, its levels are less sure, since its structures and spins come from semilocal functionals, and a hybrid too can misplace such a shell.", "The remaining notes are on the crystal's structure and ground state.", "At its size, the gap in r²SCAN is typically 20 to 40% too narrow, by our tests, and can be under half the real one."]}, "run_times": {"this_property": ["Our DFT code, r²SCAN single point (8 atoms, 64 k-points): 8 s on 4 vCPUs (AMD EPYC).", "Our DFT code, HSE06 single point (8 atoms, 147 k-points): 25 s on 16 vCPUs (Intel Xeon).", "Our DFT code, r²SCAN single point with band energies (8 atoms, 147 k-points, bands at 4 k-points): 6 s on 4 vCPUs (Intel Xeon).", "Our DFT code, r²SCAN DFPT Γ-point phonons, permittivity and Born charges with their ground state (8 atoms, 256 k-points, further k-points of its own for the field's response): 48 s on 16 vCPUs (AMD EPYC).", "pydefect, finite-size charge corrections, 30 runs: 1 to 3 s each on 4 vCPUs, summing to 70 s.", "Its runs, timed or not, include those on the perfect crystal, and the semilocal search for the defect's structures."]}}